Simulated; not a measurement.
{"formula": "BaSrHfZrO6", "space_group": "F-43m", "property": "Bader charges", "method": {"name": "r²SCAN, with Bader's analysis of the density", "program": "our DFT code", "known_error": "In our tests on over 100 crystals, our DFT code's and VASP's mean charges of an element differed by 0.01 e in the median, and by about 0.3 e at most, in perchlorates, where our DFT code's match a calculation with all the electrons."}, "notes": ["A Bader charge is not an oxidation state: in a salt it's usually smaller, and in an alloy it also counts how the atoms share the space.", "Our own script averages the atoms' charges, and gives any maximum of the density on a bond between two like atoms of a non-metal or metalloid to those atoms.", "The values leave out spin–orbit coupling.", "The remaining notes are on the crystal's structure and ground state.", "The gap in r²SCAN is typically 20 to 30% too narrow, by our tests."], "caution": "The crystal's structure or ground state is in some doubt; see the notes after the results.", "structure": {"cell": {"a": 8.326}, "sites": [["Ba", "4a", 0, 0, 0], ["Sr", "4b", 0.5, 0.5, 0.5], ["Hf", "4c", 0.25, 0.25, 0.25], ["Zr", "4d", 0.75, 0.75, 0.75], ["O", "24g", 0.0009, 0.25, 0.25]], "relaxed_in": "r²SCAN", "starting_structure": "a calculated one from the Materials Project"}, "values": {"mean_charges_e": {"Ba": 1.57, "Sr": 1.65, "Hf": 2.68, "Zr": 2.65, "O": -1.43}, "mean_basin_volumes_Å3": {"Ba": 22.1, "Sr": 17.7, "Hf": 9.7, "Zr": 9.7, "O": 14.2}}, "ground_state": {"method": "r²SCAN", "program": "our DFT code", "energy_above_hull_meV_per_atom": 26, "magnetic_order": "none"}, "notes_on_the_results": {"notes": ["The remaining notes are on the crystal's structure and ground state.", "Another structure of this formula, one from the Materials Project in space group P2_1, lies 14 meV per atom below the crystal."]}, "run_times": {"this_property": ["Our DFT code, r²SCAN single point with Bader charges (10 atoms, 7×7×7 k-mesh): 10 s on 4 vCPUs (AMD EPYC)."]}}